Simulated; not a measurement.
{"formula": "Ca2PdZn16", "space_group": "R3m", "property": "electric field gradients and quadrupole couplings", "method": {"name": "r²SCAN", "program": "our DFT code", "known_error": "In our tests on 74 crystals, 83 quadrupole couplings of various elements lay typically 10% from the measured ones, and within 25% four times in five, though small ones can be far off."}, "notes": ["The gradients are for atoms at rest. Vzz is the tensor's principal value of largest size. A coupling is the size of eQVzz/h, for the isotope's tabulated quadrupole moment Q (Stone, IAEA, INDC(NDS)-0833, 2021). A site's number counts its element's sites in the structure's order.", "The gradient at Pd is what is left of large parts that cancel. In our repeats of gradients over 0.3 × 10²¹ V/m² that passed our other checks, our DFT code's and VASP's sizes differed by over a quarter at 3 of 36 sites of Pd and 12 of 55 of Pt."], "caution": "Some of these results are doubtful; see the notes after them.", "structure": {"cell": {"a": 8.947, "c": 12.966}, "sites": [["Ca", "3a", 0, 0, 0], ["Ca", "3a", 0, 0, 0.322], ["Pd", "3a", 0, 0, 0.5612], ["Zn", "3a", 0, 0, 0.762], ["Zn", "9b", 0.1653, 0.8347, 0.1456], ["Zn", "9b", 0.1654, 0.8346, 0.4913], ["Zn", "9b", 0.1698, 0.8302, 0.839], ["Zn", "18c", -0.0001, 0.2922, 0.6577]], "relaxed_in": "r²SCAN", "starting_structure": "a guess, made by putting other elements into another crystal's structure, and relaxing or resizing it with learned potentials"}, "values": {"sites": {"Ca1": {"Vzz_1e21_V_per_m2": 0.26, "asymmetry": 0.0, "isotope": "43Ca", "quadrupole_coupling_size_MHz": 0.253, "highest_NQR_line_MHz": 0.054}, "Ca2": {"Vzz_1e21_V_per_m2": -0.36, "asymmetry": 0.0, "isotope": "43Ca", "quadrupole_coupling_size_MHz": 0.359, "highest_NQR_line_MHz": 0.077}, "Pd": {"Vzz_1e21_V_per_m2": 2.82, "asymmetry": 0.0, "isotope": "105Pd", "quadrupole_coupling_size_MHz": 45.1, "highest_NQR_line_MHz": 13.5}, "Zn1": {"Vzz_1e21_V_per_m2": -0.91, "asymmetry": 0.0, "Vzz_axis": "along c (towards a neighbouring Pd)", "isotope": "67Zn", "quadrupole_coupling_size_MHz": 2.67, "highest_NQR_line_MHz": 0.801}, "Zn2": {"Vzz_1e21_V_per_m2": 1.53, "asymmetry": 0.02, "Vzz_axis": "at 76° to its shortest bond (to Zn)", "isotope": "67Zn", "quadrupole_coupling_size_MHz": 4.52, "highest_NQR_line_MHz": 1.36}, "Zn3": {"Vzz_1e21_V_per_m2": -1.37, "asymmetry": 0.98, "isotope": "67Zn", "quadrupole_coupling_size_MHz": 4.04, "highest_NQR_line_MHz": 1.07}, "Zn4": {"Vzz_1e21_V_per_m2": -1.64, "asymmetry": 0.73, "Vzz_axis": "at right angles to c", "isotope": "67Zn", "quadrupole_coupling_size_MHz": 4.85, "highest_NQR_line_MHz": 1.34}, "Zn5": {"Vzz_1e21_V_per_m2": 2.21, "asymmetry": 0.95, "Vzz_axis": "at 88° to its shortest bond (to Zn)", "isotope": "67Zn", "quadrupole_coupling_size_MHz": 6.51, "highest_NQR_line_MHz": 1.74}}}, "ground_state": {"method": "r²SCAN", "program": "our DFT code", "energy_above_hull_meV_per_atom": 9, "magnetic_order": "none"}, "notes_on_the_results": {"notes": ["At Zn2, a coarser mesh of k-points changes the gradient by 5%.", "At Zn3, a coarser mesh of k-points changes the gradient by 6%.", "At Ca1, Ca2 and Pd, a coarser mesh of k-points may change the gradient by up to a quarter, or by 0.04 × 10²¹ V/m² where it is small.", "Where the asymmetry is near 1, Vzz's sign and axis say little."]}, "run_times": {"this_property": ["Our DFT code, r²SCAN single point with electric field gradients, 2 runs (19 atoms): 22 s (400 k-points) and 41 s (686 k-points) on 16 vCPUs (AMD EPYC)."]}}